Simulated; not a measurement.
{"title": "HCl breaking the Si–O back bond of (*O)₃SiCl, on α-cristobalite SiO₂(101) with 4.9 Cl per nm²", "sort": "cleavage of a back bond", "process": "chemical etching, by neutral molecules or atoms in a vacuum, with no ions, light or solvent", "equation": "(*O)₃SiCl + HCl(g) → (*O)₂SiCl₂ + *OH", "notation": "A star marks an atom that is bound to the rest of the solid, a dot a dangling bond, and (g) one molecule or atom in the gas.", "surface": "α-cristobalite SiO₂(101) with 4.9 Cl per nm².", "molecules": ["HCl, hydrogen chloride"], "series": [{"series": "A molecule breaks one of a surface atom's bonds (the proton's relay: none; the surface: α-cristobalite SiO₂(101) with 4.9 Cl per nm²; the site: 1; the bond: to *O (a back bond); the atom's end groups: Cl; the atom's bonds to the solid: 3)", "what_changes": "the etchant", "here": "HCl"}, {"series": "A molecule breaks one of a surface atom's bonds (the etchant: HCl; the surface: α-cristobalite SiO₂(101) with 4.9 Cl per nm²; the site: 1; the bond: to *O (a back bond); the atom's end groups: Cl; the atom's bonds to the solid: 3)", "what_changes": "the proton's relay", "here": "none"}, {"series": "A molecule breaks one of a surface atom's bonds (the etchant: HCl; the proton's relay: none; the atom's end groups: Cl; the atom's bonds to the solid: 3; the kind of bond: one to the solid)", "what_changes": "the surface and its site, and where an atom has unlike bonds the one that breaks", "here": "α-cristobalite SiO₂(101) with 4.9 Cl per nm²; site 1; (*O)₃SiCl; bond to *O (a back bond)"}, {"series": "A molecule breaks one of a surface atom's bonds (the etchant: HCl; the proton's relay: none; the surface: α-cristobalite SiO₂(101) with 4.9 Cl per nm²; the site: 1; the atom's end groups at first: Cl; the kind of bond: one to the solid; the earlier steps' gas: HCl)", "what_changes": "the number of earlier steps on that atom", "here": "0, (*O)₃SiCl, bond to *O (a back bond)"}, {"series": "A molecule breaks one of a surface atom's bonds (the etchant: HX; the proton's relay: none; the surface: α-cristobalite SiO₂(101) with 4.9 X per nm²; the site: 1; the bond: to *O (a back bond); the atom's end groups: X; the atom's bonds to the solid: 3)", "what_changes": "the halogen X", "here": "Cl"}], "method": {"slab": "The slab was cut from the bulk crystal, with two sheets of tetrahedra. Its lowest layers are held at the bulk's places, and their cut bonds are capped with H. Its top was annealed with the learned potential PET-MAD-S 1.6, and r²SCAN+rVV10 then chose among several forms. For this record DFT relaxed all but the 40 held atoms of the slab's 104 (Si₃₂H₈O₅₆Cl₈), in a periodic cell of 12.86 by 12.86 Å at 99° (1.63 nm²) that is 22.5 Å high. The cell's sides and the held atoms' places were set beforehand, with our DFT code, another plane-wave PAW code.", "dft": "Plane-wave PAW DFT in VASP 6.6.1, with a cutoff of 500 eV, the Γ point alone, Gaussian smearing of 0.01 eV and a dipole correction. Each gas is one molecule in a box, at the same cutoff. The PAW datasets are VASP's Cl_h, H_GW, O_GW_new and Si, whose projectors are applied in real space on slabs. Structures were converged on r²SCAN+rVV10's own forces, to 0.03 eV/Å unless a doubt says otherwise, by our optimiser, in which a learned potential only chooses the next point. Each energy is then a single point from a fresh start, with its total moment held at a whole number. Where a closed shell on a slab had orbitals that polarise easily, or a narrow gap, a start with opposed moments was tried too, and a triplet if that won, if the gap was narrow or, in r²SCAN+rVV10, if one atom had filled and empty levels close together. A molecule with a small gap was tried at other total moments. Other methods began from r²SCAN+rVV10's moments, and on a slab kept an open shell's total. The lowest state is given, and that search can miss a lower one. The values in HSE06-D3(BJ), rev-vdW-DF2 and RPBE are such single points on r²SCAN+rVV10's structures, and not those methods' own minima or saddles. RPBE has no dispersion term, so can put a state that dispersion binds, as it does a large adsorbed molecule, far too high. Short launches in RPBE start each run, seed its spins, and print the charges of r²SCAN+rVV10's orbitals, which they then hold still. Their energies and forces, of which VASP can warn, aren't used. HSE06's exact exchange is on VASP's coarser grid (PRECFOCK = Fast), which by an estimate puts about 1% of such cases off by 0.02 to 0.05 eV, or over 10% of a small value.", "search": "Paths were searched with the potential PET-MAD (PET-MAD-S 1.6, learned from r²SCAN without spin), with D3(BJ) added. From 3 choices of reacting atoms it relaxed 97 poses with the bonds half made, tried to climb from 5 of them to saddles, and drove the bonds from 10 other starts, and found 12 paths, repeats included. 4 of the lowest paths were then tried in DFT. The record gives one that runs downhill from the gas if there is one, and otherwise the lowest, preferring those without side reactions. Each saddle has a negative curvature in DFT, and was followed down on both sides. A lower path, or another reaction altogether, may exist. Any barrier between the gas and the path's start wasn't searched for in DFT. Beside those counts, a second search from 23 new starts, with another learned potential, offered DFT two further paths. The path that is given came from it. The lowest product was also sought by a second search, from new starts.", "clusters": "A value “on a cluster” is the slab's in HSE06-D3(BJ), plus the named method's less HSE06-D3(BJ)'s on H6Cl2O3Si2, which is cut from each structure around the reacting atoms, with H on its 5 cut bonds. A gas is its own cluster. Those runs are PySCF's, all-electron and scalar-relativistic (X2C), with density fitting and no counterpoise correction. The functionals are in x2c-TZVPPall with added diffuse functions, and the VV10 and rVV10 terms are evaluated on densities that were converged without them. CCSD(T) is on restricted Hartree–Fock orbitals in x2c-TZVPPall, with a frozen core, and without the empty natural orbitals that MP2 and HSE06 hardly fill. MP2 adds those orbitals and the step to x2c-QZVPPall with diffuse functions, without extrapolating. Whatever the cluster leaves out, such as most of a molecule's binding by dispersion, stays the hybrid's. As a test of the cut, the change from r²SCAN+rVV10 to HSE06-D3(BJ) in the barrier differs by 0.04 eV between cluster and slab, or 2% of that value. In six steps of deposition, ωB97M-V's values on a cluster lay a mean 0.07 eV (6%) from its values on the whole slab in our DFT code, mostly binding more, and 0.19 eV (25%) for one adsorption.", "zero_point_terms": "They are harmonic, from the vibrations of 8 atoms at and around the reacting bonds, with all the others held. DFT's are from central differences of 0.03 Å, which soften the turning of an X–H, so that a free H₂'s or HF's reads up to about 200i cm⁻¹. "}, "known_errors": ["Where 17 saddles from the same search were set against experiments, mostly for small molecules on silicon and metals, r²SCAN+rVV10's energy from the gas was off by 0.38 eV on average (70% of their mean size), and too low in 16. Against seven measured activation energies of eliminations from silanes, halodisilanes and germanes in the gas, r²SCAN+rVV10 with zero-point terms was off by 0.18 eV on average (8%), and missed our mark on the changes between like reactions (0.28 eV off, or about 100% of their mean size). On those molecules ωB97M-V (7%) and CCSD(T) (5%) met our marks. The highest step of one atom's removal didn't predict the measured activation energies of eight whole etches of Si and SiO₂, and missed our mark. Three of those, all by halogens or their atoms, had a stage for which no path to a stable product was found, and the other five were off by 0.8 eV on average (about 80%). These checks, and any counts of repeated searches, are from calculations in our DFT code, another code. The quickest 26 of 28 steps that were searched afresh in both codes had the same sort of outcome, though in one a search found only a part of the path. Their r²SCAN+rVV10 barriers and other energies differed by a mean 0.018 eV (under 2%), and by at most 0.05 eV but for two reaction energies (0.13 and 0.28 eV), whose searches probably found different products. The other 2 weren't compared.", "In a random 44 steps with a whole barrier, a harder search from another seed moved that by a mean 0.04 eV (3%), and lowered no highest saddle by over 0.05 eV, but in two it found only a barrier 0.3 or 0.5 eV (5 or 48%) higher. Of eight with a partial or stray path, it lowered one by 1.05 eV (75% of those barriers' mean). Of 11 with no barrier, it gave a saddle in one. ", "Energies are electronic ones, extrapolated to no smearing, with no zero-point, thermal or entropy terms and no spin–orbit coupling. They hold for this slab and coverage, and the slab's size wasn't varied for this case."], "reacting_bonds": {"mechanism_searched": "The reacting Si atom gains Cl, and the O atom from which it parts gains H.", "site_and_mechanism": "directly", "bonds_to_form": ["Si81–Cl105", "O78–H106"], "bonds_to_break": ["Cl105–H106", "Si81–O78"]}, "outcome": "One saddle was found on the path.", "values": [{"quantity": "barrier", "definition": "The energy of the saddle less that of the path's start.", "eV": {"r²SCAN+rVV10": 1.61, "CCSD(T) on a cluster": 1.82, "HSE06-D3(BJ)": 1.65, "rev-vdW-DF2": 1.5, "RPBE": 1.71, "ωB97M-V on a cluster": 1.7}, "agreement": "The slab's 3 methods with dispersion span 0.15 eV, or 9% of r²SCAN+rVV10's value.", "zero_point_term_to_add_eV": {"r²SCAN+rVV10": 0.08}}, {"quantity": "saddle's energy from the gas", "definition": "The energy of the saddle less that of the reactants apart. It's negative where the saddle lies below the gas's level.", "eV": {"r²SCAN+rVV10": 1.42, "CCSD(T) on a cluster": 1.65, "HSE06-D3(BJ)": 1.46, "rev-vdW-DF2": 1.33, "RPBE": 1.92, "ωB97M-V on a cluster": 1.51}, "agreement": "The slab's 3 methods with dispersion agree on the sign, and span 0.13 eV, or 9% of r²SCAN+rVV10's value. RPBE, without dispersion, has the same sign as r²SCAN+rVV10.", "zero_point_term_to_add_eV": {"r²SCAN+rVV10": 0.12}}, {"quantity": "reverse barrier", "definition": "The energy of the saddle less that of the path's end.", "eV": {"r²SCAN+rVV10": 0.63, "CCSD(T) on a cluster": 0.7, "HSE06-D3(BJ)": 0.64, "rev-vdW-DF2": 0.51, "RPBE": 0.55, "ωB97M-V on a cluster": 0.65}, "agreement": "The slab's 3 methods with dispersion span 0.13 eV, or 21% of r²SCAN+rVV10's value.", "zero_point_term_to_add_eV": {"r²SCAN+rVV10": -0.02}}, {"quantity": "largest rise", "definition": "Each method's own largest rise from one state to a later one, between the reactants and the products, among the states that it calculated. In r²SCAN+rVV10 it's from the path's start to the saddle.", "eV": {"r²SCAN+rVV10": 1.61, "CCSD(T) on a cluster": 1.82, "HSE06-D3(BJ)": 1.65, "rev-vdW-DF2": 1.5, "RPBE": 1.92, "ωB97M-V on a cluster": 1.7}, "agreement": "The slab's 3 methods with dispersion span 0.15 eV, or 9% of r²SCAN+rVV10's value.", "zero_point_term_to_add_eV": {"r²SCAN+rVV10": 0.08}}, {"quantity": "adsorption energy", "definition": "The energy of the path's start less that of the reactants apart. It's negative where the gas binds, before it reacts. Only places near the reacting sites were searched.", "eV": {"r²SCAN+rVV10": -0.19, "CCSD(T) on a cluster": -0.17, "HSE06-D3(BJ)": -0.19, "rev-vdW-DF2": -0.17, "RPBE": 0.22, "ωB97M-V on a cluster": -0.19}, "agreement": "The slab's 3 methods with dispersion agree on the sign, and span 0.02 eV, or 11% of r²SCAN+rVV10's value. RPBE, without dispersion, has the opposite sign to r²SCAN+rVV10.", "zero_point_term_to_add_eV": {"r²SCAN+rVV10": 0.03}}, {"quantity": "reaction energy", "definition": "The energy of the path's end less that of the reactants apart. It's negative where the step releases energy. The product is the minimum in which this path ends, and may not be the lowest.", "eV": {"r²SCAN+rVV10": 0.79, "CCSD(T) on a cluster": 0.96, "HSE06-D3(BJ)": 0.83, "rev-vdW-DF2": 0.82, "RPBE": 1.37, "ωB97M-V on a cluster": 0.86}, "agreement": "The slab's 3 methods with dispersion agree on the sign, and span 0.04 eV, or 5% of r²SCAN+rVV10's value. RPBE, without dispersion, has the same sign as r²SCAN+rVV10.", "zero_point_term_to_add_eV": {"r²SCAN+rVV10": 0.13}}, {"quantity": "reaction energy to the lowest product found", "definition": "The same equation's energy, to the lowest product of a separate search over sites and conformers, which a learned potential proposed and DFT relaxed. No path to that product was calculated. This case's series take this value. Its route or site: directly. In it O57 is bonded to H106 and Si53; Si81 is bonded to O78, O85, Cl105 and Cl101; Cl105 is bonded to Si81; H106 is bonded to O57.", "eV": {"r²SCAN+rVV10": 0.19, "HSE06-D3(BJ)": 0.25, "rev-vdW-DF2": 0.2, "RPBE": 0.73}, "agreement": "The slab's 3 methods with dispersion agree on the sign, and span 0.06 eV, or 32% of r²SCAN+rVV10's value. RPBE, without dispersion, has the same sign as r²SCAN+rVV10."}], "rate_constants": {"about": "log₁₀ of rates in s⁻¹ over one saddle at one site, by harmonic transition-state theory. Each takes its method's energies, and r²SCAN+rVV10's quantum vibrations of the atoms that the zero-point terms cover, with those under 50 cm⁻¹ raised to that. The spread is that of the methods with dispersion. It isn't the whole error, since tunnelling, other paths, anharmonic motion and the other atoms' entropy are left out. None is given where a barrier is too low for the theory, or from a molecule that the method binds by under 3kT. They haven't been checked against measurements, and aren't rates of growth or etching.", "tables": [{"of": "From the gas over the saddle. It's for a free site and an ideal gas at 1 Torr, and holds while adsorbed molecules mostly desorb again. None is given where they would mostly fill the site.", "rates": [{"celsius": 25, "log10_per_second": {"r²SCAN+rVV10": -23.8, "CCSD(T) on a cluster": -27.7, "HSE06-D3(BJ)": -24.4, "rev-vdW-DF2": -22.3, "RPBE": -32.2, "ωB97M-V on a cluster": -25.3}, "spread_in_decades": 5.4}, {"celsius": 250, "log10_per_second": {"r²SCAN+rVV10": -12.7, "CCSD(T) on a cluster": -14.9, "HSE06-D3(BJ)": -13.1, "rev-vdW-DF2": -11.9, "RPBE": -17.5, "ωB97M-V on a cluster": -13.6}, "spread_in_decades": 3.0}, {"celsius": 600, "log10_per_second": {"r²SCAN+rVV10": -6.8, "CCSD(T) on a cluster": -8.1, "HSE06-D3(BJ)": -7.0, "rev-vdW-DF2": -6.2, "RPBE": -9.6, "ωB97M-V on a cluster": -7.3}, "spread_in_decades": 1.9}]}, {"of": "From the path's start over the saddle. The molecule can desorb instead, so this doesn't rank gases by how readily they react.", "rates": [{"celsius": 25, "log10_per_second": {"r²SCAN+rVV10": -17.5, "CCSD(T) on a cluster": -21.1, "HSE06-D3(BJ)": -18.1, "rev-vdW-DF2": -15.7, "RPBE": null, "ωB97M-V on a cluster": -18.9}, "spread_in_decades": 5.4}, {"celsius": 250, "log10_per_second": {"r²SCAN+rVV10": -5.4, "CCSD(T) on a cluster": -7.4, "HSE06-D3(BJ)": -5.7, "rev-vdW-DF2": -4.3, "RPBE": null, "ωB97M-V on a cluster": -6.2}, "spread_in_decades": 3.1}]}, {"of": "Backwards from the path's end over the saddle.", "rates": [{"celsius": 25, "log10_per_second": {"r²SCAN+rVV10": 1.8, "CCSD(T) on a cluster": 0.7, "HSE06-D3(BJ)": 1.7, "rev-vdW-DF2": 3.9, "RPBE": 3.2, "ωB97M-V on a cluster": 1.4}, "spread_in_decades": 3.2}, {"celsius": 250, "log10_per_second": {"r²SCAN+rVV10": 6.3, "CCSD(T) on a cluster": 5.6, "HSE06-D3(BJ)": 6.2, "rev-vdW-DF2": 7.4, "RPBE": 7.0, "ωB97M-V on a cluster": 6.1}, "spread_in_decades": 1.8}, {"celsius": 600, "log10_per_second": {"r²SCAN+rVV10": 8.6, "CCSD(T) on a cluster": 8.2, "HSE06-D3(BJ)": 8.6, "rev-vdW-DF2": 9.3, "RPBE": 9.1, "ωB97M-V on a cluster": 8.5}, "spread_in_decades": 1.1}]}]}, "states": {"about": "All of these are r²SCAN+rVV10's, unless a key names another method. An atom's number is its place in the cell, and a bonded neighbour is any atom within about 1.3 times the sum of the covalent radii, which at a saddle can be a mere contact. Energies count from the surface before the step, with any arriving gas far away. An imaginary wavenumber is from DFT's curvature along a direction that the optimiser's model gave, so its size is roughly a lower limit. Stiff vibrations are the harmonic ones above 1300 cm⁻¹, of the atoms around the reacting bonds alone. A slab's gap and edges are those of the whole thin slab at its k-points, surface states and underside included, so they aren't the material's own. Where a molecule has no bound empty level, its LUMO is a state of its box. The dipole is the whole cell's, and is positive where its positive end is on top. Bader's charges are from VASP's smooth valence density, in basins that critic2 found, and in tests lay up to 0.23 e from those of our DFT code (about 6% of Si's, and 10% of H's). ", "in_order": [{"state": "the surface before the step", "is": "a minimum", "lengths_Å": {"Si81–O78": 1.61}, "bonded_neighbours_Å": {"O78": "Si81 1.61, Si54 1.61", "Si81": "O85 1.61, O78 1.61, O57 1.62, Cl101 2.01"}, "bader_charges_e": {"O78": -1.63, "Si81": 3.18}, "gap_eV": {"r²SCAN+rVV10": 6.8, "HSE06-D3(BJ)": 7.76}, "band_edges_from_the_vacuum_eV": {"r²SCAN+rVV10": {"highest_filled": -8.57, "lowest_empty": -1.77}, "HSE06-D3(BJ)": {"highest_filled": -9.27, "lowest_empty": -1.51}}, "dipole_e_Å": -0.62, "angles_deg": {"Si81–O78–Si54": 141}}, {"state": "the arriving gas", "is": "a molecule of HCl", "lengths_Å": {"Cl105–H106": 1.28}, "stiff_vibrations_per_cm": [2979], "bonded_neighbours_Å": {"Cl105": "H106 1.28", "H106": "Cl105 1.28"}, "bader_charges_e": {"Cl105": -0.3, "H106": 0.3}, "homo_lumo_gap_eV": {"r²SCAN+rVV10": 7.79, "HSE06-D3(BJ)": 8.3}}, {"state": "the path's start", "is": "a minimum", "energy_eV": -0.19, "lengths_Å": {"Si81–Cl105": 3.85, "O78–H106": 3.35, "Cl105–H106": 1.28, "Si81–O78": 1.62}, "stiff_vibrations_per_cm": [2865], "bonded_neighbours_Å": {"O78": "Si54 1.61, Si81 1.62", "Si81": "O85 1.61, O78 1.62, O57 1.62, Cl101 2.01", "Cl105": "H106 1.28", "H106": "Cl105 1.28"}, "bader_charges_e": {"O78": -1.63, "Si81": 3.18, "Cl105": -0.34, "H106": 0.33, "sum over the atoms from the gas": -0.01}, "gap_eV": {"r²SCAN+rVV10": 6.24, "HSE06-D3(BJ)": 7.19}, "dipole_e_Å": -0.67}, {"state": "the saddle", "is": "a saddle", "energy_eV": 1.42, "lengths_Å": {"Si81–Cl105": 2.19, "O78–H106": 0.99, "Cl105–H106": 2.03, "Si81–O78": 2.0}, "angles_deg": {"H106–Cl105–Si81": 66, "O78–Si81–Cl105": 77, "Cl105–H106–O78": 116, "Si81–O78–H106": 95}, "stiff_vibrations_per_cm": [3313], "bonded_neighbours_Å": {"O78": "H106 0.99, Si54 1.67, Si81 2.00", "Si81": "O85 1.62, O57 1.67, O78 2.00, Cl101 2.07, Cl105 2.19", "Cl105": "Si81 2.19", "H106": "O78 0.99"}, "bader_charges_e": {"O78": -1.52, "Si81": 3.08, "Cl105": -0.71, "H106": 0.67, "sum over the atoms from the gas": -0.04}, "gap_eV": {"r²SCAN+rVV10": 5.48, "HSE06-D3(BJ)": 6.4}, "dipole_e_Å": -0.78}, {"state": "the path's end", "is": "a minimum", "energy_eV": 0.79, "lengths_Å": {"Si81–Cl105": 2.04, "O78–H106": 0.96, "Cl105–H106": 2.39, "Si81–O78": 3.01}, "stiff_vibrations_per_cm": [3800], "bonded_neighbours_Å": {"O78": "H106 0.96, Si54 1.61", "Si81": "O85 1.61, O57 1.63, Cl101 2.02, Cl105 2.04", "Cl105": "Si81 2.04", "H106": "O78 0.96"}, "bader_charges_e": {"O78": -1.48, "Si81": 3.09, "Cl105": -0.74, "H106": 0.67, "sum over the atoms from the gas": -0.07}, "gap_eV": {"r²SCAN+rVV10": 6.47, "HSE06-D3(BJ)": 7.39}, "dipole_e_Å": -0.56}]}, "structures": {"about": "Positions in Å of the reacting groups and the atoms that hold them, with the vacuum along +z. The minima and saddles are r²SCAN+rVV10's. The slab is periodic in its plane, so two bonded atoms may be printed a cell apart.", "the path's start": "Si54 4.77 0.39 11.35; O57 7.45 -1.61 11.75; O78 6.00 0.45 12.39; Si81 7.29 -0.41 12.83; O85 8.61 0.51 12.85; Cl101 7.03 -1.18 14.67; Cl105 6.84 2.35 15.47; H106 5.61 2.04 15.31", "the saddle": "Si54 4.86 0.38 11.34; O57 7.54 -1.51 11.92; O78 6.25 0.55 12.26; Si81 7.65 -0.49 13.24; O85 8.92 0.45 12.90; Cl101 8.10 -1.94 14.65; Cl105 6.77 0.75 14.82; H106 6.14 1.24 12.96", "the path's end": "Si54 4.86 0.54 11.37; O57 7.79 -1.75 12.21; O78 6.22 1.06 12.05; Si81 8.09 -0.80 13.50; O85 8.74 0.57 12.97; Cl101 9.35 -1.53 14.91; Cl105 6.38 -0.52 14.56; H106 6.22 1.28 12.99"}, "run_times": ["search for the lowest product with the learned potential PET-MAD and D3(BJ) (106 atoms): 230 s on 16 vCPUs (AMD EPYC).", "search for the step's paths with the learned potential PET-MAD and D3(BJ) (106 atoms): 2,010 s on 16 vCPUs (AMD EPYC).", "starts for a second search with the learned potential PET-MAD and D3(BJ) (106 atoms): 306 s on 8 vCPUs (AMD EPYC).", "searches for saddles and their ends with a learned potential, and not DFT (106 atoms): 35 s on one shared H100.", "single points on a second search's paths with the learned potential PET-MAD and D3(BJ) (106 atoms): 45 s on 4 vCPUs (Intel Xeon).", "first guesses at the step's saddles with the learned potential PET-MAD and D3(BJ) (106 atoms): 297 s on 16 vCPUs (AMD EPYC).", "relaxations with a learned potential, and not DFT (106 atoms): 64 s on one shared H100.", "checks of the proposed structures with the learned potential PET-MAD and D3(BJ) (106 atoms): 18 s on 8 vCPUs (AMD EPYC).", "single points of a molecule or a capped cluster in HSE06-D3(BJ), ωB97M-V, r²SCAN+rVV10, in a triple-zeta basis, in PySCF, 5 runs (2 to 13 atoms): 6 to 104 s each on 8 vCPUs (AMD EPYC, Intel Xeon).", "CCSD(T) of a molecule or a capped cluster in a triple-zeta basis, with MP2 in a quadruple-zeta one, in PySCF, 2 runs (2 to 11 atoms): 8 to 104 s each on 8 vCPUs (AMD EPYC).", "CCSD(T) of a molecule or a capped cluster in a triple-zeta basis, with MP2 in a quadruple-zeta one, in PySCF, 3 runs (13 atoms): 193 to 207 s each on 16 vCPUs (Intel Xeon)."]}